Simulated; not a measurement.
{"series": "On chlorinated monoclinic HfO₂(-111), with 9.2 Cl per nm², one Hf atom takes one HCOO after another", "what_changes": "their number", "about": "These values are gathered from the members' own records, and the series may have further members that aren't given here. A pair of members is compared in the methods that have both. The methods disagree on it if two put it in opposite orders, each by more than any stated margin, and it's otherwise too close to tell if one is within that margin. Signs are counted likewise. A percentage is null where the mean size is within the margin. Agreement between methods doesn't show that they're right.", "quantities": [{"quantity": "the energy to take up the last ligand from its acid, in eV", "methods_and_checks": ["A model of a step in thermal atomic layer etching. Materials and reagents are varied systematically, so this pair needn't be a known or workable etch. Each value is the energy of its equation's right side less the left, so a large positive one is a very unfavourable step. What isn't in square brackets is a gas. Each gas is the one written molecule, though some would condense or form dimers, as those of Al and Ga do strongly. Plane-wave PAW DFT, with no zero-point terms. Learned potentials proposed the structures, r²SCAN+rVV10 converged them, and any other method is a single point on those. RPBE has no dispersion term, so can put a state that dispersion binds, as it does a large adsorbed molecule, far too high. This sort missed our check against the temperatures at which chlorosilanes and TiCl₄ begin to etch fluoride powders, which tests only an order. Over 17 cases, the energy of an atom's whole removal from one flat face in r²SCAN+rVV10 put 28 of 38 like pairs (74%) in the measured order, where the mark was 75% and chance gives 50%. Those cases rest on seven slabs, and no other ligand or sort of surface was tested. With two or more ligands on the atom, one search alone can miss a far lower form. "], "members": [{"member": "1", "note": "[surface] + HCOOH → [Hf with 1 HCOO] + HCl. It starts from a rebuilt surface, 0.76 eV below the prepared one in r²SCAN+rVV10, in which the Hf atom has already come out onto the surface, 3.2 Å from its site, and has 5 Cl and 1 O as neighbours. Some O and Cl have also changed sites. With 1 HCOO, 1 of the surface's own O has changed site. That state's energy includes this, on which the methods can differ much. With 1 HCOO, the Hf atom has moved 3.9 Å from its place in the rebuilt surface. Its own record lists a doubt.", "r²SCAN+rVV10": -0.66, "HSE06-D3(BJ)": -0.53, "rev-vdW-DF2": -0.55, "RPBE": 0.04, "ωB97M-V": -0.72}, {"member": "2", "note": "[Hf with 1 HCOO] + HCOOH → [Hf with 2 HCOO] + HCl. It starts from a rebuilt surface, 0.76 eV below the prepared one in r²SCAN+rVV10, in which the Hf atom has already come out onto the surface, 3.2 Å from its site, and has 5 Cl and 1 O as neighbours. Some O and Cl have also changed sites. With 1 HCOO, 1 of the surface's own O has changed site. That state's energy includes this, on which the methods can differ much. With 1 HCOO, the Hf atom has moved 3.9 Å from its place in the rebuilt surface. With 2 HCOO, 1 of the surface's own O has changed site. That state's energy includes this, on which the methods can differ much. With 2 HCOO, the Hf atom has moved 4.1 Å from its place in the rebuilt surface. Its own record lists a doubt.", "r²SCAN+rVV10": -0.67, "HSE06-D3(BJ)": -0.53, "rev-vdW-DF2": -0.57, "RPBE": -0.37, "ωB97M-V": -0.66}, {"member": "3", "note": "[Hf with 2 HCOO] + HCOOH → [Hf with 3 HCOO] + HCl. It starts from a rebuilt surface, 0.76 eV below the prepared one in r²SCAN+rVV10, in which the Hf atom has already come out onto the surface, 3.2 Å from its site, and has 5 Cl and 1 O as neighbours. Some O and Cl have also changed sites. With 2 HCOO, 1 of the surface's own O has changed site. That state's energy includes this, on which the methods can differ much. With 2 HCOO, the Hf atom has moved 4.1 Å from its place in the rebuilt surface. With 3 HCOO, 1 of the surface's own O has changed site. That state's energy includes this, on which the methods can differ much. With 3 HCOO, the Hf atom has moved 4.0 Å from its place in the rebuilt surface. Its own record lists a doubt.", "r²SCAN+rVV10": -0.57, "HSE06-D3(BJ)": -0.31, "rev-vdW-DF2": -0.36, "RPBE": 0.13, "ωB97M-V": -0.58}, {"member": "4", "note": "[Hf with 3 HCOO] + HCOOH → [Hf with 4 HCOO] + HCl. It starts from a rebuilt surface, 0.76 eV below the prepared one in r²SCAN+rVV10, in which the Hf atom has already come out onto the surface, 3.2 Å from its site, and has 5 Cl and 1 O as neighbours. Some O and Cl have also changed sites. With 3 HCOO, 1 of the surface's own O has changed site. That state's energy includes this, on which the methods can differ much. With 3 HCOO, the Hf atom has moved 4.0 Å from its place in the rebuilt surface. With 4 HCOO, 1 of the surface's own O has changed site. That state's energy includes this, on which the methods can differ much. With 4 HCOO, the Hf atom has moved 4.1 Å from its place in the rebuilt surface. Its own record lists a doubt.", "r²SCAN+rVV10": -0.2, "HSE06-D3(BJ)": -0.06, "rev-vdW-DF2": -0.12, "RPBE": 0.2, "ωB97M-V": -0.27}], "agreement": {"margin": 0.03, "all methods but RPBE": {"on_each_member's_sign": {"agree": 4, "disagree": 0}, "on_each_pair's_order": {"agree": 5, "disagree": 0, "too_close_to_tell": 1}}, "all methods": {"on_each_member's_sign": {"agree": 1, "disagree": 3}, "on_each_pair's_order": {"agree": 5, "disagree": 1}}, "HSE06-D3(BJ) against r²SCAN+rVV10": {"on_each_member's_sign": {"agree": 4, "disagree": 0}, "on_each_pair's_order": {"agree": 5, "disagree": 0, "too_close_to_tell": 1}, "mean_difference": 0.167, "mean_absolute_difference_as_percent_of_the_mean_size": 31.9, "mean_absolute_difference_in_changes_between_members_as_percent_of_their_mean_size": 26.0}, "rev-vdW-DF2 against r²SCAN+rVV10": {"on_each_member's_sign": {"agree": 4, "disagree": 0}, "on_each_pair's_order": {"agree": 5, "disagree": 0, "too_close_to_tell": 1}, "mean_difference": 0.125, "mean_absolute_difference_as_percent_of_the_mean_size": 23.8, "mean_absolute_difference_in_changes_between_members_as_percent_of_their_mean_size": 26.7}, "ωB97M-V against r²SCAN+rVV10": {"on_each_member's_sign": {"agree": 4, "disagree": 0}, "on_each_pair's_order": {"agree": 5, "disagree": 0, "too_close_to_tell": 1}, "mean_difference": -0.0325, "mean_absolute_difference_as_percent_of_the_mean_size": 7.1, "mean_absolute_difference_in_changes_between_members_as_percent_of_their_mean_size": 19.3}, "RPBE against r²SCAN+rVV10": {"on_each_member's_sign": {"agree": 1, "disagree": 3}, "on_each_pair's_order": {"agree": 5, "disagree": 0, "too_close_to_tell": 1}, "mean_difference": 0.525, "mean_absolute_difference_as_percent_of_the_mean_size": 100.0, "mean_absolute_difference_in_changes_between_members_as_percent_of_their_mean_size": 100.0}}}, {"quantity": "the energy for the atom to leave with its ligands, in eV", "methods_and_checks": ["A model of a step in thermal atomic layer etching. Materials and reagents are varied systematically, so this pair needn't be a known or workable etch. Each value is the energy of its equation's right side less the left, so a large positive one is a very unfavourable step. What isn't in square brackets is a gas. Each gas is the one written molecule, though some would condense or form dimers, as those of Al and Ga do strongly. Plane-wave PAW DFT, with no zero-point terms. Learned potentials proposed the structures, r²SCAN+rVV10 converged them, and any other method is a single point on those. RPBE has no dispersion term, so can put a state that dispersion binds, as it does a large adsorbed molecule, far too high. This sort missed our check against the temperatures at which chlorosilanes and TiCl₄ begin to etch fluoride powders, which tests only an order. Over 17 cases, the energy of an atom's whole removal from one flat face in r²SCAN+rVV10 put 28 of 38 like pairs (74%) in the measured order, where the mark was 75% and chance gives 50%. Those cases rest on seven slabs, and no other ligand or sort of surface was tested. With two or more ligands on the atom, one search alone can miss a far lower form. "], "members": [{"member": "1", "note": "[Hf with 1 HCOO] → [vacancy] + HfCl₃(HCOO). It starts from a rebuilt surface, 0.76 eV below the prepared one in r²SCAN+rVV10, in which the Hf atom has already come out onto the surface, 3.2 Å from its site, and has 5 Cl and 1 O as neighbours. Some O and Cl have also changed sites. With 1 HCOO, 1 of the surface's own O has changed site. That state's energy includes this, on which the methods can differ much. With 1 HCOO, the Hf atom has moved 3.9 Å from its place in the rebuilt surface. Around the vacancy, 1 of the surface's own O has changed site. That state's energy includes this, on which the methods can differ much. Its own record lists a doubt.", "r²SCAN+rVV10": 3.02, "HSE06-D3(BJ)": 3.23, "rev-vdW-DF2": 2.54, "ωB97M-V": 3.29}, {"member": "2", "note": "[Hf with 2 HCOO] → [vacancy] + HfCl₂(HCOO)₂. It starts from a rebuilt surface, 0.76 eV below the prepared one in r²SCAN+rVV10, in which the Hf atom has already come out onto the surface, 3.2 Å from its site, and has 5 Cl and 1 O as neighbours. Some O and Cl have also changed sites. With 2 HCOO, 1 of the surface's own O has changed site. That state's energy includes this, on which the methods can differ much. With 2 HCOO, the Hf atom has moved 4.1 Å from its place in the rebuilt surface. Around the vacancy, 1 of the surface's own O has changed site. That state's energy includes this, on which the methods can differ much. Its own record lists a doubt.", "r²SCAN+rVV10": 3.59, "HSE06-D3(BJ)": 3.76, "rev-vdW-DF2": 3.07, "RPBE": 0.8, "ωB97M-V": 3.81}, {"member": "3", "note": "[Hf with 3 HCOO] → [vacancy] + HfCl(HCOO)₃. It starts from a rebuilt surface, 0.76 eV below the prepared one in r²SCAN+rVV10, in which the Hf atom has already come out onto the surface, 3.2 Å from its site, and has 5 Cl and 1 O as neighbours. Some O and Cl have also changed sites. With 3 HCOO, 1 of the surface's own O has changed site. That state's energy includes this, on which the methods can differ much. With 3 HCOO, the Hf atom has moved 4.0 Å from its place in the rebuilt surface. Around the vacancy, 1 of the surface's own O has changed site. That state's energy includes this, on which the methods can differ much. Its own record lists a doubt.", "r²SCAN+rVV10": 4.02, "HSE06-D3(BJ)": 4.05, "rev-vdW-DF2": 3.37, "ωB97M-V": 4.23}, {"member": "4", "note": "[Hf with 4 HCOO] → [vacancy] + Hf(HCOO)₄. It starts from a rebuilt surface, 0.76 eV below the prepared one in r²SCAN+rVV10, in which the Hf atom has already come out onto the surface, 3.2 Å from its site, and has 5 Cl and 1 O as neighbours. Some O and Cl have also changed sites. With 4 HCOO, 1 of the surface's own O has changed site. That state's energy includes this, on which the methods can differ much. With 4 HCOO, the Hf atom has moved 4.1 Å from its place in the rebuilt surface. Around the vacancy, 1 of the surface's own O has changed site. That state's energy includes this, on which the methods can differ much. Its own record lists a doubt.", "r²SCAN+rVV10": 4.19, "HSE06-D3(BJ)": 4.19, "rev-vdW-DF2": 3.53, "ωB97M-V": 4.46}]}, {"quantity": "the energy of the whole removal from this site, in eV", "methods_and_checks": ["A model of a step in thermal atomic layer etching. Materials and reagents are varied systematically, so this pair needn't be a known or workable etch. Each value is the energy of its equation's right side less the left, so a large positive one is a very unfavourable step. What isn't in square brackets is a gas. Each gas is the one written molecule, though some would condense or form dimers, as those of Al and Ga do strongly. Plane-wave PAW DFT, with no zero-point terms. Learned potentials proposed the structures, r²SCAN+rVV10 converged them, and any other method is a single point on those. RPBE has no dispersion term, so can put a state that dispersion binds, as it does a large adsorbed molecule, far too high. This sort missed our check against the temperatures at which chlorosilanes and TiCl₄ begin to etch fluoride powders, which tests only an order. Over 17 cases, the energy of an atom's whole removal from one flat face in r²SCAN+rVV10 put 28 of 38 like pairs (74%) in the measured order, where the mark was 75% and chance gives 50%. Those cases rest on seven slabs, and no other ligand or sort of surface was tested. With two or more ligands on the atom, one search alone can miss a far lower form. "], "members": [{"member": "1", "note": "[surface] + HCOOH → [vacancy] + HfCl₃(HCOO) + HCl. It starts from a rebuilt surface, 0.76 eV below the prepared one in r²SCAN+rVV10, in which the Hf atom has already come out onto the surface, 3.2 Å from its site, and has 5 Cl and 1 O as neighbours. Some O and Cl have also changed sites. Around the vacancy, 1 of the surface's own O has changed site. That state's energy includes this, on which the methods can differ much. Its own record lists a doubt.", "r²SCAN+rVV10": 2.37, "HSE06-D3(BJ)": 2.7, "rev-vdW-DF2": 2.0, "ωB97M-V": 2.58}, {"member": "2", "note": "[surface] + 2 HCOOH → [vacancy] + HfCl₂(HCOO)₂ + 2 HCl. It starts from a rebuilt surface, 0.76 eV below the prepared one in r²SCAN+rVV10, in which the Hf atom has already come out onto the surface, 3.2 Å from its site, and has 5 Cl and 1 O as neighbours. Some O and Cl have also changed sites. Around the vacancy, 1 of the surface's own O has changed site. That state's energy includes this, on which the methods can differ much. Its own record lists a doubt.", "r²SCAN+rVV10": 2.26, "HSE06-D3(BJ)": 2.7, "rev-vdW-DF2": 1.96, "ωB97M-V": 2.43}, {"member": "3", "note": "[surface] + 3 HCOOH → [vacancy] + HfCl(HCOO)₃ + 3 HCl. It starts from a rebuilt surface, 0.76 eV below the prepared one in r²SCAN+rVV10, in which the Hf atom has already come out onto the surface, 3.2 Å from its site, and has 5 Cl and 1 O as neighbours. Some O and Cl have also changed sites. Around the vacancy, 1 of the surface's own O has changed site. That state's energy includes this, on which the methods can differ much. Its own record lists a doubt.", "r²SCAN+rVV10": 2.13, "HSE06-D3(BJ)": 2.68, "rev-vdW-DF2": 1.89, "ωB97M-V": 2.28}, {"member": "4", "note": "[surface] + 4 HCOOH → [vacancy] + Hf(HCOO)₄ + 4 HCl. It starts from a rebuilt surface, 0.76 eV below the prepared one in r²SCAN+rVV10, in which the Hf atom has already come out onto the surface, 3.2 Å from its site, and has 5 Cl and 1 O as neighbours. Some O and Cl have also changed sites. Around the vacancy, 1 of the surface's own O has changed site. That state's energy includes this, on which the methods can differ much. Its own record lists a doubt.", "r²SCAN+rVV10": 2.1, "HSE06-D3(BJ)": 2.77, "rev-vdW-DF2": 1.93, "ωB97M-V": 2.24}]}]}